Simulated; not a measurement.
{"formula": "Sr2Bi2O2S3", "space_group": "C2/m", "property": "point defect", "of": {"defect": "S on O's site"}, "method": {"name": "r²SCAN supercell at one k-point, searched from several starting structures in PBEsol, relaxed in VASP, given its energies by single points in our DFT code, corrected for its size, and set against HSE06's band edges", "program": "VASP 6.6.1 for the supercells' structures, with our DFT code for their energies, our DFT code for the band edges and the permittivity, and pydefect 0.10.1 for the correction", "known_error": "This sort of defect wasn't checked systematically, but donors' levels deeper than 0.1 eV were 0.4 eV from measured ones on average, and anion vacancies' 0.6 eV; formation energies were 0.5 eV off for Schottky and Frenkel pairs, nearly all in halides, and a like calculation of neutral oxygen vacancies was 0.8 eV off. All those tests but the oxygen vacancies' had VASP's energies for the supercells, and not our DFT code's. The cells weren't relaxed again in our DFT code, which would usually change the energies only slightly."}, "notes": ["Charges from +2 to −2 were calculated, in a supercell of 54 atoms whose images lie 10.0 Å apart. There, at one mean-value k-point, away from Γ, VASP relaxed 17 defect structures with PBEsol, and then, with r²SCAN, the best at each charge that the defect held. A relaxation stops, often at its first step in the second functional, once it is predicted to gain under 4 meV more in the first or 8 meV in the second, and that gain is counted. One that runs out of steps may have up to 50 meV left. The size correction (after Kumagai and Oba) uses a static permittivity of 12 to 109 by axis.", "An electron that might trap itself beside it wasn't sought. Only the nearest neighbours are listed, so longer bonds may be left out.", "The remaining notes are on the crystal's structure and ground state.", "Without spin–orbit coupling, the gap in r²SCAN of a compound of Pb, Bi or Po can be far wider than the real one, as it is in PbTe and Bi₂Te₃.", "With spin–orbit coupling a gap in r²SCAN is usually too narrow, so it needn't be nearer the real one than the gap without."], "caution": "Some of these results are doubtful; see the notes after them.", "values": {"host_band_gap_eV": 2.08, "stable_charges": [2, 0, -2], "further_charges_may_be_stable": true, "transition_levels": [{"charges": "+2/0", "above_valence_band_eV": 0.39, "below_conduction_band_eV": 1.69}, {"charges": "0/-2", "above_valence_band_eV": 1.84, "below_conduction_band_eV": 0.24}], "formation_energy_with_fermi_level_at_valence_band_top_eV": {"+2": null, "0": 1.32, "-2": 4.99}, "formation_energy_with_fermi_level_in_mid_gap_eV": 1.32, "growth_for_these_energies": {"favours_the_defect": "most", "chemical_potentials_from_elements_at_0_K_eV": {"S": -0.75, "O": -2.4}, "in_equilibrium_with": ["solid SrS from the Materials Project", "solid Sr₄Bi₆S₁₃ (structure by analogy)"]}, "opposite_growth": {"chemical_potentials_from_elements_at_0_K_eV": {"S": -0.77, "O": -2.4}, "in_equilibrium_with": ["elemental Bi", "solid SrS from the Materials Project", "solid SrSO₄ from the Materials Project"], "adds_to_formation_energy_eV": 0.03}}, "structure": {"cell": {"a": 13.143, "b": 3.981, "c": 9.514, "beta": 124.19}, "sites": [["Sr", "4i", 0.0981, 0, 0.3913], ["Bi", "4i", 0.3079, 0, 0.8642], ["O", "4i", 0.313, 0, 0.6509], ["S", "2a", 0, 0, 0], ["S", "4i", 0.3705, 0, 0.2865]], "relaxed_in": "r²SCAN", "starting_structure": "a calculated one, made by putting other elements into a structure from the Materials Project or the Crystallography Open Database and relaxing it with the learned potential PET-OMat"}, "ground_state": {"method": "r²SCAN", "program": "our DFT code", "energy_above_hull_meV_per_atom": 0, "magnetic_order": "none"}, "notes_on_the_results": {"notes": ["Aligned by the mean electrostatic potential, HSE06's valence-band top lies 0.25 eV below r²SCAN's, and its conduction-band bottom 0.04 eV above r²SCAN's, whose gap is 1.78 eV with the supercell's settings. These values leave out spin–orbit coupling, which narrows the ground state's gap by 0.47 eV. Unless it is said below, a deep level stays put while those edges move, so its depth changes by that edge's shift.", "The formation energies and levels are from single points in our DFT code with r²SCAN, at the same k-point, on the structures that VASP relaxed: the perfect cell's and the defect's at charges of +2, 0 and −2. The elements' energies are our DFT code's too, as the chemical potentials are. The structures, the spins and the orbitals that decide which states count are VASP's. So are r²SCAN's own gap and band edges above.", "The level (+2/0) takes more than one electron at once, and there the charge +1 lies at most 0.39 eV higher (which is what a free hole adds to the charge of 0), so the size of any negative U isn't known. The level (0/−2) is where those two charges cross, but the charge −1 may be stable between them, since its hole might trap itself in so polar a crystal, and no distortion that would trap it was calculated. The charge of 0 may not be stable at all, since the state at a charge of −1 may lie lower.", "At a charge of 0, it has 1 Bi at 2.44 Å and 3 Sr at 2.77 Å, where O had 1 Bi at 2.07 Å and 3 Sr at 2.45 to 2.50 Å. At a charge of +2, it has 1 Bi at 2.42 Å and 3 Sr at 2.79 to 2.82 Å, where O had 1 Bi at 2.07 Å and 3 Sr at 2.45 to 2.50 Å, and 2 S atoms have moved 0.7 Å off their sites, and two S have formed a bond of 2.15 Å. At a charge of −2, it has 1 Bi at 2.54 Å and 3 Sr at 2.81 to 2.84 Å, where O had 1 Bi at 2.07 Å and 3 Sr at 2.45 to 2.50 Å, and lies 0.4 Å off the site, and one Bi atom has moved 0.8 Å away from the defect's site.", "These further numbers aren't settled. With a calculated band mass of 0.56 free-electron masses, a hydrogen-like model would bind the hole at a charge of −1 by roughly 0.026 eV.", "O₂ is taken as no richer than at 1000 K and 1 bar, and all else is at 0 K. The supercell's shape and volume were held, and the strain around this S reaches its images, so the formation energies may be too high or too low.", "With two or more holes, this defect may have a lower structure than the search found, since the atoms around it can then bond or move in more ways than were tried. So the values that this is likeliest to change aren't given, and the others are for the structures that were found."]}, "run_times": {"this_property": ["Our DFT code, r²SCAN single point, 5 runs: from 7 s (9 atoms, 48 k-points) to 29 s (54 atoms, 1 k-point) on 4 vCPUs, summing to 94 s.", "Our DFT code, HSE06 single point with band energies (9 atoms, 54 k-points, bands at 4 k-points): 1.7 min on 16 vCPUs (Intel Xeon).", "Our DFT code, r²SCAN single point with band energies (9 atoms, 108 k-points, bands at 4 k-points): 9 s on 4 vCPUs (Intel Xeon 6975P-C).", "Our DFT code, r²SCAN DFPT Γ-point phonons, permittivity and Born charges with their ground state (9 atoms, 81 k-points, further k-points of its own for the field's response): 54 s on 16 vCPUs (AMD EPYC).", "Our DFT code, r²SCAN DFPT Γ-point phonons with their ground state (9 atoms, 300 k-points): 41 s on 16 vCPUs (AMD EPYC).", "pydefect, finite-size charge corrections, 18 runs: 2 to 8 s each on 4 vCPUs (AMD EPYC), summing to 46 s.", "Its runs, timed or not, include those on the perfect crystal, and any on an element, but not those behind its hull of competing phases."]}}